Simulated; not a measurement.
{"formula": "ScSe", "space_group": "Fm-3m", "property": "surface energy and work function", "of": {"face": "(1 1 0)", "termination": "ScSe, with ScSe at 1.93 Å beneath it as cut"}, "method": {"name": "r²SCAN on a slab", "program": "dft", "known_error": "In our r²SCAN tests, work functions were 0.2 eV too low on average and up to 0.7 (37 faces of 16 crystals), and five elements' mean surface energies within 21% of measurement; compounds' are untested."}, "notes": ["The surface stress is rough: in our test on one face of a metal, it went from 0.8 to 1.9 N/m with the mesh and the thickness.", "The cut breaks 19.0 Sc–Se (2.73 Å) bonds per nm², for the two new faces together.", "The slab is bare and stoichiometric. A learned potential (PET-OMat) chose its cut and starting positions, from which r²SCAN relaxed it. A reconstruction may have been missed, and no other thickness was tried.", "The remaining notes are on the crystal's structure and ground state.", "A real form can lie above another if it is made at high pressure or temperature. DFT can also misrank two forms, as r²SCAN puts rutile above anatase, and hcp Co above bcc."], "caution": "The crystal's structure or ground state is in some doubt; see the notes after the results.", "structure": {"cell": {"a": 5.46}, "sites": [["Sc", "4a", 0, 0, 0], ["Se", "4b", 0.5, 0.5, 0.5]], "relaxed_in": "r²SCAN", "starting_structure": "a measured one from the Crystallography Open Database", "slab": {"atoms": 16, "thickness_A": 15.4, "surface_cell": {"a": 3.86, "b": 5.46, "gamma": 90.0}}}, "values": {"surface_energy_J_per_m2": 0.89, "work_function_eV": 3.08, "tensile_surface_stress_averaged_over_directions_N_per_m": 1.3, "outer_atoms_move_out_from_slab_middle_A": {"Sc": -0.3, "Se": 0.14}}, "ground_state": {"method": "r²SCAN", "program": "dft", "energy_above_hull_meV_per_atom": 33, "magnetic_order": "none"}, "notes_on_the_results": {"notes": ["Another cut of this face gives 0.73 J/m².", "The remaining notes are on the crystal's structure and ground state.", "The crystal lies 33 meV per atom above another structure of this formula, one built by analogy with a form of ScTe, in space group P6_3/mmc."]}, "run_times": {"this_property": ["The learned potential PET-OMat, screening and relaxations of candidate slabs, 3 runs (at most 112 atoms): from 18 s (1 face) to 31 s (7 faces) on 16 vCPUs (AMD EPYC), summing to 70 s.", "r²SCAN relaxation in a fixed cell, 5 runs (cell with vacuum): from 17 s (12 atoms, 100 k-points, 5 steps) to 4.2 min (32 atoms, 35 k-points, 6 steps) on 16 vCPUs (AMD EPYC), summing to 7.5 min.", "r²SCAN single point, 5 runs: from 20 s (2 atoms, 4,760 k-points) to 82 s (4 atoms, 2,380 k-points) on 4 vCPUs, summing to 3.3 min.", "r²SCAN single point, 4 runs (cell with vacuum): from 24 s (16 atoms, 140 k-points) to 94 s (32 atoms, 70 k-points) on 16 vCPUs, summing to 2.9 min.", "Together these used 3.3 vCPU-hours.", "These runs were for 5 cuts of its faces together."]}}